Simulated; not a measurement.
{"formula": "Hf2FePdSb2", "space_group": "I-42d", "property": "relaxed structure and formation energy", "method": {"name": "r²SCAN", "program": "dft", "known_error": "On compounds other than oxides and halides in our tests, it missed measured formation enthalpies by 0.06 eV per atom and volumes by 1.6% on average. Its competing phases and elements may have used one too. Put on one zero, their energies agreed within 0.13 meV per atom in nine of ten, but about one magnetic run in fifty ended in another state."}, "notes": ["A learned potential took the relaxation's first steps, and DFT finished it. No distortion of lower symmetry was looked for, except any that an order of spins or orbitals brings, so the crystal may be unstable against one.", "The values with spin–orbit coupling rest on a further run, with no atom moved. All the others leave it out.", "The hull is built from a list of measured and predicted phases of these elements, in the same method. Most of those were relaxed by a learned potential and then loosely by DFT, which in a few left the potential's cell as it was.", "In our tests the cohesive energies of 22 transition metals missed by 0.4 eV per atom on average, and a compound carries its elements' errors in proportion.", "Our list of phases has no other structure of this formula, so none was compared.", "r²SCAN puts the magnetic metals Cr, Fe and Co too low in energy beside many of their compounds, so one that has been made can seem unstable, most of all where that element is among its competing phases. In our tests, the formation energies of CoSb, Co₂P, Zr₂Co, HfCo₂, FeGe, FeSi and Cr₃Si lay about 0.1 to 0.2 eV per atom above measured ones, but those of Pt's alloys with Cr or Fe (CrPt₃, FePt, FePt₃ and Fe₃Pt) lay about as far below."], "caution": "Some of these results are doubtful; see the notes after them.", "values": {"formation_energy_eV_per_atom": -0.628, "energy_above_hull_meV_per_atom": 0, "cohesive_energy_eV_per_atom": 5.06, "band_gap_eV": 0.96, "gap_is_direct": false, "least_direct_gap_eV": 1.14, "density_g_per_cm3": 10.71, "volume_Å3_per_atom": 19.71, "magnetic_order": "none", "formation_energy_with_spin_orbit_eV_per_atom": -0.625, "band_gap_with_spin_orbit_eV": 0.96, "least_direct_gap_with_spin_orbit_eV": 1.14, "dimensions_of_bonding": 3, "is_polar": false, "nearest_neighbours_Å": {"Fe–Sb": 2.62, "Hf–Fe": 2.64, "Hf–Pd": 2.72}, "neighbours": {"Hf": "2 Fe at 2.64 Å, 2 Pd at 2.72 Å and 6 Sb at 2.93 to 3.27 Å", "Fe": "4 Sb at 2.62 Å and 4 Hf at 2.64 Å", "Pd": "4 Hf at 2.72 Å and 4 Sb at 2.74 Å", "Sb": "2 Fe at 2.62 Å, 2 Pd at 2.74 Å and 6 Hf at 2.93 to 3.27 Å"}, "lowest_mixture_of_other_formulas": [{"formula": "Hf3Pd4Sb4", "space_group": "I-42m", "share_of_atoms": 0.458, "formation_energy_eV_per_atom": -0.753, "structure_is_from": "OQMD"}, {"formula": "HfSb", "space_group": "Cmcm", "share_of_atoms": 0.333, "formation_energy_eV_per_atom": -0.624, "structure_is_from": "the Materials Project"}, {"formula": "HfFe5", "space_group": "F-43m", "share_of_atoms": 0.167, "formation_energy_eV_per_atom": -0.133, "structure_is_by_analogy": true}, {"formula": "HfFe2", "space_group": "Fd-3m", "share_of_atoms": 0.042, "formation_energy_eV_per_atom": -0.256, "structure_is_from": "the Materials Project"}], "energy_above_that_mixture_meV_per_atom": -42}, "structure": {"cell": {"a": 6.207, "c": 12.28}, "sites": [["Hf", "8d", 0.2379, 0.25, 0.125], ["Fe", "4a", 0, 0, 0], ["Pd", "4b", 0, 0, 0.5], ["Sb", "8d", 0.7655, 0.25, 0.125]], "relaxed_in": "r²SCAN", "before_relaxation": {"source": "a calculated one from the Open Quantum Materials Database", "space_group": "I-42d", "cell": {"a": 6.235, "c": 12.324}, "sites": [["Hf", "8d", 0.2384, 0.25, 0.125], ["Fe", "4a", 0, 0, 0], ["Pd", "4b", 0, 0, 0.5], ["Sb", "8d", 0.7656, 0.25, 0.125]]}}, "notes_on_the_results": {"notes": ["The formation energy is relative to hcp Hf, ferromagnetic bcc Fe, fcc Pd (ferromagnetic in r²SCAN, unlike the real metal; the moments lower it by about 10 meV per atom) and rhombohedral Sb.", "The relaxed crystal is itself among the listed phases, one from OQMD.", "No moments survive from a start with parallel spins.", "The band gap is indirect, from Γ to a point near k = (0, 0, 0.8). The least direct gap lies at Γ. Here k is in the reciprocal axes of the conventional cell.", "Without spin–orbit coupling, a narrow gap in r²SCAN of a compound of Sb, Te, Hg or Tl can be too wide as well as too narrow."]}, "run_times": {"relaxation_and_ground_state": ["The learned potential PET-OMat, first guess at the structure, which DFT may not use (12 atoms): 10 s on 4 vCPUs (Intel Xeon).", "r²SCAN single point, 3 runs (12 atoms): from 13 s (32 k-points) to 56 s (36 k-points, spin-polarised) on 4 vCPUs (AMD EPYC), summing to 98 s.", "r²SCAN relaxation (12 atoms, 36 k-points, 4 steps): 31 s on 4 vCPUs (AMD EPYC).", "r²SCAN single point with band energies, 2 runs (12 atoms, 36 k-points): 24 s (bands at 23 k-points) and 38 s (bands at 49 k-points) on 4 vCPUs (AMD EPYC).", "r²SCAN+SOC single point with band energies (12 atoms, 32 k-points, bands at 9 k-points): 27 s on 16 vCPUs (AMD EPYC).", "Together these used 21 vCPU-minutes."]}}